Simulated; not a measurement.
{"formula": "HgZnS2", "space_group": "P-4m2", "property": "point defect", "of": {"defect": "La on Hg's site"}, "method": {"name": "DD-RSH-CAM supercell at one k-point, with the atoms held where r²SCAN left them after a search in PBEsol, and corrected for its size", "program": "VASP 6.6.1, with our DFT code for the band gap and the permittivities, and pydefect 0.10.1 for the correction", "known_error": "Seventeen donors' levels were 0.19 eV from measured ones on average, but the six deeper than 0.1 eV were 0.4 off and the worst 1.7."}, "notes": ["Charges from +1 to −1 were calculated, in a supercell of 48 atoms whose images lie 10.6 Å apart. There, at one mean-value k-point, away from Γ, VASP relaxed ten defect structures with PBEsol, and then, with r²SCAN, the best at each charge that the defect held. A relaxation stops, often at its first step in the second functional, once it is predicted to gain under 4 meV more in the first or 8 meV in the second, and that gain is counted. One that runs out of steps may have up to 50 meV left. The size correction (after Kumagai and Oba) uses a static permittivity of 11.9 to 17.4 by axis.", "VASP then ran DD-RSH-CAM on two of the defect's structures and on the perfect cell, with the atoms held. Those are the states that were stable in r²SCAN or might become so, with any other spin that lay lowest in PBEsol but that neither of the two could hold, and the hybrid hasn't tested any other charge. The valence-band top is the perfect cell's highest level, moved by r²SCAN's step from its k-point to the true top, and the gap of 1.9 eV is DD-RSH-CAM's by our DFT code. These values leave out spin–orbit coupling, which narrows the ground state's gap by 0.02 eV. DD-RSH-CAM's share of exact exchange falls from 100% at short range to 14% at long range, which is the inverse of the crystal's electronic permittivity, and is half way between at 0.4 Å.", "Only the nearest neighbours are listed, so longer bonds may be left out.", "A shallow level's depth isn't the hybrid's own, since the model takes its mass and permittivity from the study in r²SCAN."], "caution": "Some of these results are doubtful; see the notes after them.", "structure": {"cell": {"a": 3.963, "c": 5.744}, "sites": [["Hg", "1a", 0, 0, 0], ["Zn", "1c", 0.5, 0.5, 0.5], ["S", "2g", 0, 0.5, 0.28]], "relaxed_in": "r²SCAN", "starting_structure": "a calculated one from the Open Quantum Materials Database"}, "values": {"host_band_gap_eV": 1.91, "stable_charges": [1, 0], "transition_levels": [{"charges": "+1/0", "above_valence_band_eV": 1.91, "below_conduction_band_eV": 0.0, "kind": "shallow donor"}]}, "ground_state": {"method": "r²SCAN", "program": "our DFT code", "energy_above_hull_meV_per_atom": 34, "magnetic_order": "none"}, "notes_on_the_results": {"notes": ["As the Fermi level rises through the gap, the defect's charge goes from +1 to 0. (+1/0) is shallow: no deeper state of its electron was found, and a hydrogen-like model with a calculated band mass of 0.13 free-electron masses binds it by under 0.01 eV. No negative state was found to be stable in the gap.", "Counting from the valence-band top, the study from r²SCAN's energies, in HSE06's gap of 1.5 eV, has (+1/0) shallow, under 0.01 eV from the conduction-band bottom by a hydrogen-like model.", "At a charge of +1, it has 4 S at 2.73 Å, where Hg had 4 S at 2.55 Å.", "In DD-RSH-CAM some of the charge is in a band at a charge of 0, so that state is left out.", "Where La has a partly filled d or f shell, its levels are less sure, since its structures and spins come from semilocal functionals, and a hybrid too can misplace such a shell. At a charge of −1 the extra electrons spread widely from each of the search's usual starting structures that settled in PBEsol, whose conduction band lies too low. So three distorted starting structures were relaxed again at a k-point where that band lies 0.62 eV higher. The lowest structure that kept those electrons localised was relaxed in r²SCAN at the usual k-point, and kept them there too.", "These further numbers aren't settled. A state at a charge of 0 isn't counted, since some of the charge is in a band. If it is counted, then by DD-RSH-CAM's own states, at +1 and 0, (+1/0) lies 0.90 eV inside the conduction band. The energy of so spread an electron depends on the cell. At its one k-point, the perfect crystal's lowest empty level lies 1.20 eV above the conduction-band bottom, and the electron gains up to 0.25 eV by exchange with itself.", "The remaining notes are on the crystal's structure and ground state.", "Learned potentials relaxed some other structures of this formula and put them higher, and DFT didn't calculate them, so one may still be lower.", "Without spin–orbit coupling, a narrow gap in r²SCAN of a compound of Sb, Te, Hg or Tl can be too wide as well as too narrow."]}, "run_times": {"this_property": ["Our DFT code, r²SCAN DFPT permittivity and Born charges with their ground state (4 atoms, 256 k-points, 864-point k-mesh for the density and further k-points of its own for the field's response): 61 s on 4 vCPUs (AMD EPYC).", "Our DFT code, RPA@r²SCAN dielectric matrix at one q-point with its ground state (4 atoms, 4 k-points, 810 empty bands, 150 eV screening cutoff): 9 s on 4 vCPUs (AMD EPYC).", "Our DFT code, DD-RSH-CAM single point (4 atoms, 245 k-points): 29 s on 16 vCPUs (AMD EPYC).", "Our DFT code, DD-RSH-CAM's screened stand-in single point with band energies (4 atoms, 245 k-points, bands at 2 k-points): 43 s on 16 vCPUs (AMD EPYC).", "Our DFT code, r²SCAN single point (4 atoms, 96 k-points): 6 s on 4 vCPUs (AMD EPYC).", "Our DFT code, HSE06 single point with band energies (4 atoms, 245 k-points, bands at 2 k-points): 23 s on 16 vCPUs (AMD EPYC).", "Our DFT code, r²SCAN single point with band energies (4 atoms, 216 k-points, bands at 4 k-points): 6 s on 4 vCPUs (AMD EPYC).", "Our DFT code, r²SCAN DFPT Γ-point phonons, permittivity and Born charges with their ground state (4 atoms, 256 k-points, 864-point k-mesh for the density and further k-points of its own for the field's response): 69 s on 4 vCPUs (AMD EPYC).", "pydefect, finite-size charge corrections, 12 runs: 2 to 3 s each on 4 vCPUs, summing to 28 s.", "Its runs, timed or not, include those on the perfect crystal, and the semilocal search for the defect's structures."]}}